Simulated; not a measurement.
{"formula": "ZrAl2Si", "space_group": "Cmcm", "property": "optical response and colour of a metal", "method": {"name": "r²SCAN", "program": "dft", "known_error": "In our tests on 21 metals, its reflectance near 633 nm missed the measured one by 4 percentage points in the median, but by 19 to 28 in copper, TiN and AuAl₂, and in an earlier test by 38 in VN."}, "notes": ["The spectrum is that of independent particles, without local fields or spin–orbit coupling. The free electrons' damping isn't calculated, but taken as 0.1 eV. The transitions between bands are smeared by 0.1 eV, and their lifetimes, which would smooth peaks and dips, are left out.", "A reflectance is a flat surface's at normal incidence, and the colour is that of its mirror reflection in daylight. They and ε are means over polarisations. The film is free-standing and has that mean ε, and the sunlight is AM1.5G. The sphere is far smaller than the wavelength, and a value for a range is a mean over photon energy.", "The lowest plasmon is taken as the first energy at which ε₁ rises through zero with an ε₂ under 2, or under 5 if that zero is sharp. The strongest peak of energy loss can lie far higher. Over 8 eV ε₁ often grazes zero, so the plasmon can be many eV wide, and another zero could have counted. Its energy hasn't been tested against measurement."], "caution": "The crystal's structure or ground state is in some doubt; see the notes after the results.", "structure": {"cell": {"a": 3.795, "b": 9.441, "c": 7.432}, "sites": [["Zr", "4c", 0, 0.0608, 0.25], ["Al", "8f", 0, 0.3658, 0.0527], ["Si", "4c", 0, 0.769, 0.25]], "relaxed_in": "r²SCAN", "starting_structure": "a calculated one from the Alexandria database"}, "values": {"unscreened_plasma_energy_of_free_electrons_eV": 3.54, "least_unscreened_plasma_energy_over_polarisations_eV": 3.09, "polarisation_of_plasmon_and_onset": "along c", "lowest_plasmon_eV": 16.98, "interband_onset_eV": null, "reflectance_percent": {"450 nm": 60, "550 nm": 64, "633 nm": 65, "650 nm": 65}, "permittivity_at_633_nm": {"ε1": 1.1, "ε2": 45}, "interband_ε2": {"0.5 eV": 23, "0.75 eV": 24, "1 eV": 29, "1.25 eV": 35, "1.5 eV": 48, "2 eV": 43, "3 eV": 22, "5 eV": 12}, "colour_CIELAB": {"L*": 84, "a*": 0, "b*": 3, "C*": 3}, "sunlight_absorbed_by_an_opaque_piece_percent": 38, "daylight_through_a_10_nm_film_percent": 11, "width_of_hyperbolic_range_eV": 0.0, "absorption_of_a_small_sphere_in_water_um2_per_um3": {"400 to 700 nm": 9.0, "700 to 1350 nm": 2.2}, "mean_interband_ε2_from_800_to_2500_nm": 32}, "ground_state": {"method": "r²SCAN", "program": "dft", "energy_above_hull_meV_per_atom": 70, "magnetic_order": "none"}, "notes_on_the_results": {"notes": ["The free electrons' plasma energy is 3.54 eV (3.1 along a, 3.1 along b and 4.3 along c). The plasmon is given for light polarised along c, where the crystal conducts best. That polarisation's ε₁ first rises through zero at 0.61 eV, but with an ε₂ of 35 that is too damped to count as a plasmon. The lowest zero that is sharp, or has little loss, is the plasmon at 16.98 eV.", "Up to 8 eV, the mean ε₂ of the transitions between bands has a local peak of 53 at 1.7 eV. For light polarised along c, the ε₂ of the transitions between bands is already over 1 at 0.3 eV, the lowest energy that is looked at, so no onset is given. A clear window, in which it stays under 1 just above the plasmon, is looked for only where the plasmon lies under 5 eV.", "At 633 nm, by axis, ε is 4.5 + 42i along a, 1.8 + 44i along b and −3.1 + 48i along c. Depending on the polarisation, it reflects 63% along a, 65% along b and 68% along c, a contrast of 4 points by the unrounded values.", "The absorption of a small sphere of it in water has no strong, clear peak between 0.5 and 5 eV, but rises to 42 μm² per μm³ by 5 eV. The sphere's plasmon needs ε₁ near −3.5 and a small ε₂.", "From 2.75 eV to 3.81 eV, ε₁ is negative for one polarisation and positive for another, and that is the widest of several such stretches. But to count as hyperbolic it has to be larger in size than ε₂ in both, and no such range is 0.05 eV wide. Within that stretch it comes nearest at 3.52 eV, where ε is 4.9 + 20i along a, −4.7 + 20i along b and −12 + 17i along c.", "The remaining notes are on the crystal's structure and ground state.", "Another structure of this formula, one from Alexandria in space group I4/mmm, lies 27 meV per atom below the crystal."]}, "run_times": {"this_property": ["r²SCAN single point with independent-particle optics (8 atoms, 480 k-points, 240-point k-mesh for the optics, 74 bands, k·p interpolation between the k-points): 60 s on 4 vCPUs (Intel Xeon)."]}}